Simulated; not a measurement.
{"series": "Ions by the loss of OH from ZrFₙ(OH), in the gas", "what_changes": "the number of F ligands, n", "about": "These values are gathered from the members' own records, and the series may have further members that aren't given here. A pair of members is compared in the methods that have both. The methods disagree on it if two put it in opposite orders, each by more than any stated margin, and it's otherwise too close to tell if one is within that margin. Signs are counted likewise. A percentage is null where the mean size is within the margin. Agreement between methods doesn't show that they're right.", "quantities": [{"quantity": "the threshold at 0 K of dissociative attachment, with the electron on what is lost, in eV", "methods_and_checks": ["A threshold is the least energy that an electron has to bring for the parts at rest, with no barrier or resonance calculated, and a negative one means that the step gives out energy. Single points in PySCF, in a triple-zeta basis with diffuse functions (quadruple zeta for CCSD(T)), on ωB97X-D3(BJ) structures, with a shared spin–orbit shift and, unless the value is vertical, zero-point energy. A member may never have been made. Each ion has the lowest form that any start reached. Other isomers weren't searched for, and may lie lower. Thresholds of attachment aren't checked against measurements."], "members": [{"member": "e⁻ + Zr(OH) → Zr + OH⁻", "note": "In the reference determinant of B2GP-PLYP-D3(BJ), Zr(OH) is a mixture of spins (⟨S²⟩ is 0.98, against 0.75 for a pure doublet), which makes B2GP-PLYP-D3(BJ) less sure. One determinant may give only part of the spin–orbit lowering of the free Zr, so thresholds that produce it may be too high.", "ωB97M-V": 3.48, "PBE0-D3(BJ)": 3.57, "r²SCAN-D4": 3.57, "B2GP-PLYP-D3(BJ)": 3.43, "CCSD(T)": 3.52}, {"member": "e⁻ + ZrF(OH) → ZrF + OH⁻", "note": "The methods disagree on the spin of ZrF: the quartet is lower in PBE0-D3(BJ) and r²SCAN-D4, by up to 0.18 eV. The relaxed ZrF is taken as the doublet in every method. The singlet of ZrF(OH) lies too close to its triplet to be sure of its spin. Its own record has more doubts.", "ωB97M-V": 3.69, "PBE0-D3(BJ)": 4.03, "r²SCAN-D4": 3.94, "B2GP-PLYP-D3(BJ)": 3.8, "CCSD(T)": 3.61}, {"member": "e⁻ + ZrF2(OH) → ZrF2 + OH⁻", "note": "The singlet of ZrF2 lies too close to its triplet to be sure of its spin.", "ωB97M-V": 4.05, "PBE0-D3(BJ)": 4.02, "r²SCAN-D4": 4.01, "B2GP-PLYP-D3(BJ)": 4.05, "CCSD(T)": 4.04}, {"member": "e⁻ + ZrF3(OH) → ZrF3 + OH⁻", "ωB97M-V": 3.83, "PBE0-D3(BJ)": 3.81, "r²SCAN-D4": 3.8, "B2GP-PLYP-D3(BJ)": 3.82, "CCSD(T)": 3.81}], "agreement": {"margin": 0.05, "all methods": {"on_each_member's_sign": {"agree": 4, "disagree": 0}, "on_each_pair's_order": {"agree": 4, "disagree": 1, "too_close_to_tell": 1}}, "PBE0-D3(BJ) against ωB97M-V": {"on_each_member's_sign": {"agree": 4, "disagree": 0}, "on_each_pair's_order": {"agree": 4, "disagree": 1, "too_close_to_tell": 1}, "mean_difference": 0.095, "mean_absolute_difference_as_percent_of_the_mean_size": 3.2, "mean_absolute_difference_in_changes_between_members_as_percent_of_their_mean_size": 65.9}, "r²SCAN-D4 against ωB97M-V": {"on_each_member's_sign": {"agree": 4, "disagree": 0}, "on_each_pair's_order": {"agree": 5, "disagree": 1}, "mean_difference": 0.0675, "mean_absolute_difference_as_percent_of_the_mean_size": 2.7, "mean_absolute_difference_in_changes_between_members_as_percent_of_their_mean_size": 53.5}, "B2GP-PLYP-D3(BJ) against ωB97M-V": {"on_each_member's_sign": {"agree": 4, "disagree": 0}, "on_each_pair's_order": {"agree": 5, "disagree": 0, "too_close_to_tell": 1}, "mean_difference": 0.0125, "mean_absolute_difference_as_percent_of_the_mean_size": 1.1, "mean_absolute_difference_in_changes_between_members_as_percent_of_their_mean_size": 26.5}, "CCSD(T) against ωB97M-V": {"on_each_member's_sign": {"agree": 4, "disagree": 0}, "on_each_pair's_order": {"agree": 6, "disagree": 0}, "mean_difference": -0.0175, "mean_absolute_difference_as_percent_of_the_mean_size": 1.0, "mean_absolute_difference_in_changes_between_members_as_percent_of_their_mean_size": 20.0}}}, {"quantity": "the threshold at 0 K of dissociative ionisation, in eV", "methods_and_checks": ["A threshold is the least energy that an electron has to bring for the parts at rest, with no barrier or resonance calculated, and a negative one means that the step gives out energy. Single points in PySCF, in a triple-zeta basis with diffuse functions (quadruple zeta for CCSD(T)), on ωB97X-D3(BJ) structures, with a shared spin–orbit shift and, unless the value is vertical, zero-point energy. A member may never have been made. Each ion has the lowest form that any start reached. Other isomers weren't searched for, and may lie lower. The check that follows covers only the members that are marked as within it. On 16 measured thresholds of dissociative ionisation (of halomethanes, three hydrides and three carbonyls), ωB97M-V is off by a mean of 0.25 eV (2.1%), which passes the limit of 3% that was set beforehand, as do its trends."], "members": [{"member": "e⁻ + Zr(OH) → Zr⁺ + OH + 2 e⁻", "note": "In the reference determinant of B2GP-PLYP-D3(BJ), Zr(OH) is a mixture of spins (⟨S²⟩ is 0.98, against 0.75 for a pure doublet), which makes B2GP-PLYP-D3(BJ) less sure. One determinant may give only part of the spin–orbit lowering of the free Zr⁺, so thresholds that produce it may be too high.", "ωB97M-V": 11.74, "PBE0-D3(BJ)": 11.47, "r²SCAN-D4": 11.54, "B2GP-PLYP-D3(BJ)": 11.68, "CCSD(T)": 11.92}, {"member": "e⁻ + ZrF(OH) → ZrF⁺ + OH + 2 e⁻", "note": "The singlet of ZrF(OH) lies too close to its triplet to be sure of its spin.", "ωB97M-V": 12.16, "PBE0-D3(BJ)": 12.16, "r²SCAN-D4": 12.2, "B2GP-PLYP-D3(BJ)": 12.24, "CCSD(T)": 12.29}, {"member": "e⁻ + ZrF3(OH) → ZrF3⁺ + OH + 2 e⁻", "ωB97M-V": 13.42, "PBE0-D3(BJ)": 13.3, "r²SCAN-D4": 13.27, "B2GP-PLYP-D3(BJ)": 13.5, "CCSD(T)": 13.53}], "agreement": {"margin": 0.05, "all methods": {"on_each_member's_sign": {"agree": 3, "disagree": 0}, "on_each_pair's_order": {"agree": 3, "disagree": 0}}, "PBE0-D3(BJ) against ωB97M-V": {"on_each_member's_sign": {"agree": 3, "disagree": 0}, "on_each_pair's_order": {"agree": 3, "disagree": 0}, "mean_difference": -0.13, "mean_absolute_difference_as_percent_of_the_mean_size": 1.0, "mean_absolute_difference_in_changes_between_members_as_percent_of_their_mean_size": 16.1}, "r²SCAN-D4 against ωB97M-V": {"on_each_member's_sign": {"agree": 3, "disagree": 0}, "on_each_pair's_order": {"agree": 3, "disagree": 0}, "mean_difference": -0.103, "mean_absolute_difference_as_percent_of_the_mean_size": 1.0, "mean_absolute_difference_in_changes_between_members_as_percent_of_their_mean_size": 14.3}, "B2GP-PLYP-D3(BJ) against ωB97M-V": {"on_each_member's_sign": {"agree": 3, "disagree": 0}, "on_each_pair's_order": {"agree": 3, "disagree": 0}, "mean_difference": 0.0333, "mean_absolute_difference_as_percent_of_the_mean_size": 0.6, "mean_absolute_difference_in_changes_between_members_as_percent_of_their_mean_size": 8.3}, "CCSD(T) against ωB97M-V": {"on_each_member's_sign": {"agree": 3, "disagree": 0}, "on_each_pair's_order": {"agree": 3, "disagree": 0}, "mean_difference": 0.14, "mean_absolute_difference_as_percent_of_the_mean_size": 1.1, "mean_absolute_difference_in_changes_between_members_as_percent_of_their_mean_size": 4.2}}}, {"quantity": "the threshold at 0 K of dissociative attachment, with the electron on what remains, in eV", "methods_and_checks": ["A threshold is the least energy that an electron has to bring for the parts at rest, with no barrier or resonance calculated, and a negative one means that the step gives out energy. Single points in PySCF, in a triple-zeta basis with diffuse functions (quadruple zeta for CCSD(T)), on ωB97X-D3(BJ) structures, with a shared spin–orbit shift and, unless the value is vertical, zero-point energy. A member may never have been made. Each ion has the lowest form that any start reached. Other isomers weren't searched for, and may lie lower. Thresholds of attachment aren't checked against measurements."], "members": [{"member": "e⁻ + Zr(OH) → Zr⁻ + OH", "note": "In the reference determinant of B2GP-PLYP-D3(BJ), Zr(OH) is a mixture of spins (⟨S²⟩ is 0.98, against 0.75 for a pure doublet), which makes B2GP-PLYP-D3(BJ) less sure. One determinant may give only part of the spin–orbit lowering of the free Zr⁻, so thresholds that produce it may be too high.", "ωB97M-V": 4.89, "PBE0-D3(BJ)": 4.54, "r²SCAN-D4": 4.51, "B2GP-PLYP-D3(BJ)": 4.97, "CCSD(T)": 4.98}, {"member": "e⁻ + ZrF(OH) → ZrF⁻ + OH", "note": "The singlet of ZrF(OH) lies too close to its triplet to be sure of its spin. In the reference determinant of B2GP-PLYP-D3(BJ), ZrF⁻ is a mixture of spins (⟨S²⟩ is 2.21, against 2.00 for a pure triplet), which makes B2GP-PLYP-D3(BJ) less sure.", "ωB97M-V": 4.61, "PBE0-D3(BJ)": 4.62, "r²SCAN-D4": 4.7, "B2GP-PLYP-D3(BJ)": 4.83, "CCSD(T)": 4.61}, {"member": "e⁻ + ZrF3(OH) → ZrF3⁻ + OH", "ωB97M-V": 4.52, "PBE0-D3(BJ)": 4.49, "r²SCAN-D4": 4.59, "B2GP-PLYP-D3(BJ)": 4.54, "CCSD(T)": 4.47}], "agreement": {"margin": 0.05, "all methods": {"on_each_member's_sign": {"agree": 3, "disagree": 0}, "on_each_pair's_order": {"agree": 1, "disagree": 2}}, "PBE0-D3(BJ) against ωB97M-V": {"on_each_member's_sign": {"agree": 3, "disagree": 0}, "on_each_pair's_order": {"agree": 1, "disagree": 1, "too_close_to_tell": 1}, "mean_difference": -0.123, "mean_absolute_difference_as_percent_of_the_mean_size": 2.8, "mean_absolute_difference_in_changes_between_members_as_percent_of_their_mean_size": 97.3}, "r²SCAN-D4 against ωB97M-V": {"on_each_member's_sign": {"agree": 3, "disagree": 0}, "on_each_pair's_order": {"agree": 1, "disagree": 2}, "mean_difference": -0.0733, "mean_absolute_difference_as_percent_of_the_mean_size": 3.9, "mean_absolute_difference_in_changes_between_members_as_percent_of_their_mean_size": 127.0}, "B2GP-PLYP-D3(BJ) against ωB97M-V": {"on_each_member's_sign": {"agree": 3, "disagree": 0}, "on_each_pair's_order": {"agree": 3, "disagree": 0}, "mean_difference": 0.107, "mean_absolute_difference_as_percent_of_the_mean_size": 2.3, "mean_absolute_difference_in_changes_between_members_as_percent_of_their_mean_size": 54.1}, "CCSD(T) against ωB97M-V": {"on_each_member's_sign": {"agree": 3, "disagree": 0}, "on_each_pair's_order": {"agree": 3, "disagree": 0}, "mean_difference": 0.0133, "mean_absolute_difference_as_percent_of_the_mean_size": 1.0, "mean_absolute_difference_in_changes_between_members_as_percent_of_their_mean_size": 37.8}}}]}